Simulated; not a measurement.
{"formula": "Sr2Bi2S5", "space_group": "P-3m1", "property": "Bader charges", "method": {"name": "r²SCAN+rVV10, with Bader's analysis of the density", "program": "our DFT code", "known_error": "In our tests on over 100 crystals, our DFT code's and VASP's mean charges of an element differed by 0.01 e in the median, and by about 0.3 e at most, in perchlorates, where our DFT code's match a calculation with all the electrons."}, "notes": ["Sites are numbered by element in the order of the structure's list, and are given only where an element's atoms differ by 0.05 e or more.", "A Bader charge is not an oxidation state: in a salt it's usually smaller, and in an alloy it also counts how the atoms share the space.", "Our own script averages the atoms' charges, and gives any maximum of the density on a bond between two like atoms of a non-metal or metalloid to those atoms.", "The values leave out spin–orbit coupling.", "The remaining notes are on the crystal's structure and ground state.", "Without spin–orbit coupling, the gap in r²SCAN+rVV10 of a compound of Pb, Bi or Po can be far wider than the real one, as it is in PbTe and Bi₂Te₃.", "With spin–orbit coupling a gap in r²SCAN+rVV10 is usually too narrow, so it needn't be nearer the real one than the gap without."], "structure": {"cell": {"a": 4.129, "c": 16.234}, "sites": [["Sr", "2d", "1/3", "2/3", 0.1094], ["Bi", "2c", 0, 0, 0.3321], ["S", "1a", 0, 0, 0], ["S", "2d", "1/3", "2/3", 0.4157], ["S", "2d", "1/3", "2/3", 0.7826]], "relaxed_in": "r²SCAN+rVV10", "starting_structure": "a calculated one, made by putting other elements into a structure from the Materials Project or the Crystallography Open Database and relaxing it with the learned potential PET-OMat"}, "values": {"mean_charges_e": {"Sr": 1.51, "Bi": 1.35, "S": -1.14}, "charges_of_unlike_sites_e": {"S1": -1.51, "S2": -0.83, "S3": -1.27}, "mean_basin_volumes_Å3": {"Sr": 18.4, "Bi": 23.1, "S": 31.4}}, "ground_state": {"method": "r²SCAN+rVV10", "program": "our DFT code", "energy_above_hull_meV_per_atom": 57, "magnetic_order": "none"}, "run_times": {"this_property": ["Our DFT code, r²SCAN+rVV10 single point with Bader charges (9 atoms, 225 k-points): 20 s on 4 vCPUs (AMD EPYC)."]}}